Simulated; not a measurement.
{"formula": "WNi2Ir2", "space_group": "C2/m", "property": "relaxed structure and formation energy", "method": {"name": "r²SCAN", "program": "dft", "known_error": "On magnetic metals in our tests, it missed measured formation enthalpies by 0.08 eV per atom and volumes by 2% on average. Its competing phases and elements may have used any of our builds. Put on one zero, their energies agreed within 0.13 meV per atom in nine of ten, but about one magnetic run in fifty ended in another state."}, "notes": ["A learned potential took the relaxation's first steps, and DFT finished it. No distortion of lower symmetry was looked for, except any that an order of spins or orbitals brings, so the crystal may be unstable against one.", "The values with spin–orbit coupling rest on a further run, with no atom moved and the spins started along c. All the others leave it out.", "The hull is built from a list of measured and predicted phases of these elements, in the same method. Most of those were relaxed by a learned potential and then loosely by DFT, which in a few left the potential's cell as it was.", "In our tests the cohesive energies of 22 transition metals missed by 0.4 eV per atom on average, and a compound carries its elements' errors in proportion.", "The states at the Fermi level are averaged over about 0.1 eV.", "The formation energy is relative to bcc W, ferromagnetic fcc Ni and fcc Ir.", "Our list of phases has no other structure of this formula, so none was compared."], "caution": "Some of these results are doubtful; see the notes after them.", "values": {"formation_energy_eV_per_atom": -0.134, "energy_above_hull_meV_per_atom": 105, "cohesive_energy_eV_per_atom": 6.44, "band_gap_eV": 0.0, "states_at_fermi_level_per_eV_per_atom": 1.1, "unenhanced_sommerfeld_coefficient_mJ_per_K2_per_mol_of_atoms": 2.58, "density_g_per_cm3": 17.4, "volume_Å3_per_atom": 13.08, "magnetic_order": "ferromagnetic", "kind_of_order_is_decided_in_this_method": false, "net_moment_μB_per_formula_unit": 0.72, "formation_energy_with_spin_orbit_eV_per_atom": -0.138, "band_gap_with_spin_orbit_eV": 0.0, "states_at_fermi_level_with_spin_orbit_per_eV_per_atom": 1.18, "dimensions_of_bonding": 3, "is_polar": false, "nearest_neighbours_Å": {"Ni–Ni": 2.56, "Ir–Ir": 2.59, "W–Ni": 2.59}, "neighbours": {"W": "6 Ni (2 at 2.59 and 4 at 2.65 Å) and 6 Ir (4 at 2.64 and 2 at 2.69 Å) [cuboctahedron]", "Ni": "3 Ni (2 at 2.56 and 1 at 2.75 Å), 3 W (1 at 2.59 and 2 at 2.65 Å) and 6 Ir at 2.63 to 2.68 Å [cuboctahedron]", "Ir": "3 Ir (1 at 2.59 and 2 at 2.68 Å), 6 Ni at 2.63 to 2.68 Å and 3 W (2 at 2.64 and 1 at 2.69 Å) [cuboctahedron]"}, "shortest_distances_of_other_pairs_Å": {"W–W": 3.71}, "lowest_mixture_of_other_formulas": [{"formula": "WNiIr2", "space_group": "Pmmn", "share_of_atoms": 0.8, "formation_energy_eV_per_atom": -0.298, "structure_is_from": "our own calculations"}, {"formula": "Ni", "share_of_atoms": 0.2}], "energy_above_that_mixture_meV_per_atom": 105}, "structure": {"cell": {"a": 8.346, "b": 3.714, "c": 5.875, "beta": 134.08}, "sites": [["W", "2a", 0, 0, 0], ["Ni", "4i", 0.2022, 0, 0.8109], ["Ir", "4i", 0.4031, 0, 0.6012]], "relaxed_in": "r²SCAN", "before_relaxation": {"source": "a calculated one from the Alexandria database", "space_group": "C2/m", "cell": {"a": 8.388, "b": 3.759, "c": 5.936, "beta": 134.11}, "sites": [["W", "2a", 0, 0, 0], ["Ni", "4i", 0.2026, 0, 0.8103], ["Ir", "4i", 0.4027, 0, 0.6017]]}}, "notes_on_the_results": {"notes": ["The magnetic order is undecided, since the lowest states are too close to rank with confidence. DFT often gives a metal weak moments that the real one lacks, so this one's may not be real.", "Spin–orbit coupling takes its largest spin moment from 0.29 to 0.20 μB."]}, "run_times": {"relaxation_and_ground_state": ["The learned potential PET-OMat, first guess at the structure, which DFT may not use (5 atoms): 12 s on 4 vCPUs (AMD EPYC).", "r²SCAN single point, 5 runs (5 atoms): from 10 s (144 k-points, spin-polarised) to 29 s (768 k-points, spin-polarised, light settings) on 4 vCPUs (Intel Xeon), summing to 89 s.", "r²SCAN single point, 11 runs (spin-polarised): from 9 s (5 atoms, 1,296 k-points) to 2.1 min (10 atoms, 384 k-points, light settings) on 16 vCPUs, summing to 5.7 min.", "r²SCAN relaxation, 3 runs (5 atoms): from 11 s (640 k-points, spin-polarised, 5 steps) to 15 s (1,296 k-points, 5 steps) on 16 vCPUs (AMD EPYC), summing to 39 s.", "r²SCAN single point with band energies (5 atoms, 1,296 k-points, bands at 814 k-points, spin-polarised): 13 s on 16 vCPUs (AMD EPYC).", "r²SCAN single point with density of states (5 atoms, 300 k-points, 2,400-point k-mesh for the density of states, spin-polarised): 8 s on 16 vCPUs (AMD EPYC).", "r²SCAN+SOC single point with density of states (5 atoms, 300 k-points, 2,400-point k-mesh for the density of states): 61 s on 16 vCPUs (Intel Xeon).", "Together these used 2.2 vCPU-hours."]}}